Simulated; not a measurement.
{"formula": "Rb2LaNpS4", "space_group": "P2/m", "property": "relaxed structure and formation energy", "method": {"name": "r²SCAN+rVV10", "program": "dft", "known_error": "On compounds of Pa to Cm in our tests, with or without rVV10, it missed over 50 measured formation enthalpies by 0.07 to 0.08 eV per atom and 147 volumes by 2.2% on average."}, "notes": ["A learned potential took the relaxation's first steps, and DFT finished it. No distortion of lower symmetry was looked for, except any that an order of spins or orbitals brings, so the crystal may be unstable against one.", "The values with spin–orbit coupling rest on a further run, with no atom moved and the spins started along c. All the others leave it out. With Pa to Cm we haven't tested the coupling's effect on the formation energy against measurement, and it can differ much between functionals and between programs.", "The hull is built from a list of measured and predicted phases of these elements, in the same method. Most of those were relaxed by a learned potential and then loosely by DFT, which in a few left the potential's cell as it was.", "In our tests the cohesive energies of Th to Cm missed by up to 1 eV per atom.", "A label such as Rb1 counts that element's sites, in the structure's order.", "The formation energy is relative to bcc Rb, double hcp La, α-Np and orthorhombic S₈.", "Our list of phases has no other structure of this formula, so none was compared.", "A partly filled 5f shell has several states in r²SCAN, and a calculation can end in one that is up to 0.1 eV per atom above the lowest, with another gap and another ranking of the magnetic orders.", "The moments on neptunium are the spins alone, without the orbital moment, which opposes the spin and is usually as large or larger. The real moments on neptunium, and their order, may be quite different, or they may vanish.", "Neptunium has no stable isotope, so this crystal is radioactive.", "With spin–orbit coupling a gap in r²SCAN+rVV10 is usually too narrow, so it needn't be nearer the real one than the gap without.", "r²SCAN+rVV10 can choose the wrong magnetic order, or give one to a crystal that really has none."], "caution": "Some of these results are doubtful; see the notes after them.", "structure": {"cell": {"a": 7.335, "b": 4.231, "c": 7.995, "beta": 107.72}, "sites": [["Rb", "1a", 0, 0, 0], ["Rb", "1e", 0.5, 0.5, 0], ["La", "1f", 0, 0.5, 0.5], ["Np", "1g", 0.5, 0, 0.5], ["S", "2m", 0.2392, 0, 0.7006], ["S", "2n", 0.2724, 0.5, 0.3015]], "relaxed_in": "r²SCAN+rVV10", "before_relaxation": {"source": "a calculated one from the Alexandria database", "space_group": "P2/m", "cell": {"a": 7.351, "b": 4.231, "c": 8.064, "beta": 107.73}, "sites": [["Rb", "1a", 0, 0, 0], ["Rb", "1e", 0.5, 0.5, 0], ["La", "1f", 0, 0.5, 0.5], ["Np", "1g", 0.5, 0, 0.5], ["S", "2m", 0.2402, 0, 0.6972], ["S", "2n", 0.2788, 0.5, 0.3083]]}}, "values": {"formation_energy_eV_per_atom": -2.055, "energy_above_hull_meV_per_atom": 1, "cohesive_energy_eV_per_atom": 4.94, "band_gap_eV": 0.93, "gap_is_direct": true, "least_direct_gap_eV": 0.93, "density_g_per_cm3": 4.74, "volume_Å3_per_atom": 29.54, "magnetic_order": "antiferromagnetic", "kind_of_order_is_decided_in_this_method": false, "net_moment_μB_per_formula_unit": 0.0, "formation_energy_with_spin_orbit_eV_per_atom": -2.03, "band_gap_with_spin_orbit_eV": 0.71, "dimensions_of_bonding": 3, "is_polar": false, "nearest_neighbours_Å": {"Np–S": 2.85, "La–S": 2.9, "Rb–S": 3.32}, "neighbours": {"Rb1": "6 S at 3.37 Å [RbS₆ octahedron, angles 78 to 102°]", "Rb2": "6 S (2 at 3.32 and 4 at 3.33 Å) [RbS₆ octahedron, angles 78 to 102°]", "La": "6 S (4 at 2.90 and 2 at 2.91 Å) [LaS₆ octahedron, angles 84 to 96°]", "Np": "6 S (2 at 2.85 and 4 at 2.86 Å) [NpS₆ octahedron, angles 84 to 96°]", "S1": "1 Np at 2.85 Å, 2 La at 2.90 Å and 3 Rb (2 at 3.33 and 1 at 3.37 Å)", "S2": "2 Np at 2.86 Å, 1 La at 2.91 Å and 3 Rb (1 at 3.32 and 2 at 3.37 Å)"}, "lowest_mixture_of_other_formulas": [{"formula": "RbLaS2", "space_group": "R-3m", "share_of_atoms": 0.5, "formation_energy_eV_per_atom": -2.191, "structure_is_from": "the Materials Project"}, {"formula": "RbNpS2", "space_group": "R-3m", "share_of_atoms": 0.5, "formation_energy_eV_per_atom": -1.922, "structure_is_from": "Alexandria"}], "energy_above_that_mixture_meV_per_atom": 1}, "notes_on_the_results": {"notes": ["Through its 6 S, La shares edges with 2 La and 4 Np. Through its 6 S, Np shares edges with 4 La and 2 Np. That count leaves out Rb.", "The magnetic order is undecided, since the lowest states are too close to rank with confidence.", "The gap depends on the order: in r²SCAN+rVV10 and on the same k-points, another state, with a net moment of 4.0 μB per formula unit, has a gap that is 0.11 eV narrower.", "Its gap is called direct or indirect in the zone of the magnetic cell, which is twice as large as the crystal's primitive cell and folds its bands. r²SCAN puts the filled 5f levels of neptunium too high and the empty ones too low, so the real gap may be much wider than r²SCAN's.", "A run with spin–orbit coupling can settle in several states, so it was started both afresh and from the saved density of a run without the coupling. The start from the density gives the values with the coupling, since it ended 166 meV per Np atom below the fresh start, which had a gap of 0.37 eV. These starts can't rule out a still lower state. Each run that read the density was on the DFT code, and its time includes a repeat of the run that saved it."]}, "run_times": {"relaxation_and_ground_state": ["The learned potential PET-OMat, first guess at the structure, which DFT may not use (8 atoms): 7 s on 4 vCPUs (AMD EPYC).", "r²SCAN+rVV10 single point, 7 runs (8 atoms, spin-polarised): from 29 s (60 k-points, light settings) to 83 s (36 k-points) on 4 vCPUs (Intel Xeon), summing to 5.5 min.", "r²SCAN+rVV10 single point, 11 runs (spin-polarised): from 8 s (16 atoms, 24 k-points, light settings) to 1.8 min (16 atoms, 84 k-points) on 16 vCPUs, summing to 6.9 min.", "r²SCAN+rVV10 relaxation (8 atoms, 80 k-points, spin-polarised, 5 steps): 2.1 min on 16 vCPUs (Intel Xeon).", "r²SCAN+rVV10 single point with band energies, 3 runs (16 atoms, spin-polarised): from 39 s (84 k-points, bands at 20 k-points) to 79 s (30 k-points, bands at 11 k-points) on 16 vCPUs, summing to 2.8 min.", "r²SCAN+rVV10+SOC single point with band energies, 2 runs (16 atoms, 30 k-points): 6.8 min (bands at 11 k-points) and 13 min (with a search for the band edges over many further k-points) on 16 vCPUs (AMD EPYC).", "r²SCAN+rVV10+SOC single point with band energies, 2 runs (16 atoms, 30 k-points): 11 min (bands at 11 k-points) and 46 min (with a search for the band edges over many further k-points) on 4 vCPUs (Intel Xeon).", "Together these used 13 vCPU-hours."]}}